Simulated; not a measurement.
{"formula": "CaPt2In2", "space_group": "P2_1/m", "property": "relaxed structure and formation energy", "method": {"name": "r²SCAN", "program": "our DFT code", "known_error": "On alloys and other crystals with few anions or none in our tests, it missed measured formation enthalpies by 0.05 eV per atom and volumes by 1.5% on average. Its competing phases and elements may have used any of our builds. Put on one zero, their energies agreed within 0.13 meV per atom in nine of ten, but about one magnetic run in fifty ended in another state."}, "notes": ["DFT took every step of the relaxation. No distortion of lower symmetry was looked for, except any that an order of spins or orbitals brings, so the crystal may be unstable against one.", "The values with spin–orbit coupling rest on a further run, with no atom moved. All the others leave it out. In our tests on six compounds, our DFT code and VASP differed by 0.01 eV per atom on average in the coupling's effect on the formation energy.", "The hull is built from a list of measured and predicted phases of these elements, in the same method. Most of those were relaxed by a learned potential and then loosely by DFT, which in a few left the potential's cell as it was.", "In our tests the cohesive energies of 22 transition metals missed by 0.4 eV per atom on average, and a compound carries its elements' errors in proportion.", "The states at the Fermi level are averaged over about 0.1 eV.", "A label such as Pt1 counts that element's sites, in the structure's order.", "The formation energy is relative to fcc Ca, fcc Pt and tetragonal In."], "caution": "Some of these results are doubtful; see the notes after them.", "values": {"formation_energy_eV_per_atom": -0.778, "energy_above_hull_meV_per_atom": 48, "cohesive_energy_eV_per_atom": 4.43, "band_gap_eV": 0.0, "states_at_fermi_level_per_eV_per_atom": 0.4, "unenhanced_sommerfeld_coefficient_mJ_per_K2_per_mol_of_atoms": 0.94, "density_g_per_cm3": 9.74, "volume_Å3_per_atom": 22.49, "magnetic_order": "none", "formation_energy_with_spin_orbit_eV_per_atom": -0.745, "band_gap_with_spin_orbit_eV": 0.0, "states_at_fermi_level_with_spin_orbit_per_eV_per_atom": 0.41, "dimensions_of_bonding": 3, "is_polar": false, "nearest_neighbours_Å": {"Pt–In": 2.64, "Ca–Pt": 2.95}, "neighbours": {"Ca": "5 Pt (1 at 2.95 and 4 at 3.18 Å) and 8 In at 3.41 to 3.73 Å", "Pt1": "5 In at 2.64 to 2.72 Å and 2 Ca at 3.18 Å", "Pt2": "4 In (1 at 2.70, 1 at 2.73 and 2 at 2.75 Å), 2 Pt at 2.82 Å and 3 Ca (1 at 2.95 and 2 at 3.18 Å)", "In1": "5 Pt at 2.64 to 2.75 Å, 5 Ca (1 at 3.46, 2 at 3.50 and 2 at 3.73 Å) and 2 In at 3.56 Å", "In2": "4 Pt (1 at 2.69, 2 at 2.71 and 1 at 2.72 Å), 2 In at 3.17 Å and 3 Ca (2 at 3.41 and 1 at 3.46 Å)"}, "lowest_mixture_of_other_formulas": [{"formula": "PtIn2", "space_group": "Fm-3m", "share_of_atoms": 0.4, "formation_energy_eV_per_atom": -0.608, "structure_is_from": "the Materials Project"}, {"formula": "CaPtIn", "space_group": "Pnma", "share_of_atoms": 0.4, "formation_energy_eV_per_atom": -0.944, "structure_is_from": "the Materials Project"}, {"formula": "CaPt2", "space_group": "Fd-3m", "share_of_atoms": 0.2, "formation_energy_eV_per_atom": -1.024, "structure_is_from": "the Materials Project"}], "energy_above_that_mixture_meV_per_atom": 48}, "structure": {"cell": {"a": 5.041, "b": 4.615, "c": 9.84, "beta": 100.71}, "sites": [["Ca", "2e", 0.224, 0.25, 0.2651], ["Pt", "2e", 0.1654, 0.25, 0.8781], ["Pt", "2e", 0.6637, 0.25, 0.5091], ["In", "2e", 0.1987, 0.25, 0.6137], ["In", "2e", 0.7052, 0.25, 0.9802]], "relaxed_in": "r²SCAN", "before_relaxation": {"source": "a calculated one from the Alexandria database", "space_group": "P2_1/m", "cell": {"a": 5.064, "b": 4.628, "c": 10.052, "beta": 101.68}, "sites": [["Ca", "2e", 0.2205, 0.25, 0.2659], ["Pt", "2e", 0.1652, 0.25, 0.8748], ["Pt", "2e", 0.6629, 0.25, 0.5099], ["In", "2e", 0.2021, 0.25, 0.6146], ["In", "2e", 0.7096, 0.25, 0.9801]]}}, "notes_on_the_results": {"notes": ["Started from a learned potential's guess instead, DFT relaxes the crystal into another form, which isn't clearly lower.", "Another structure of this formula, one built by analogy with a form of BaPt₂In₂, in space group I4/mmm, lies 14 meV per atom above the crystal.", "No lower state came from starting with parallel spins."]}, "run_times": {"relaxation_and_ground_state": ["The learned potential PET-MAD, first guess at the structure, which DFT may not use (10 atoms): 18 s on 4 vCPUs (AMD EPYC).", "Our DFT code, r²SCAN single point, 4 runs (10 atoms): from 14 s (48 k-points, spin-polarised) to 15 s (144 k-points, light settings) on 4 vCPUs (AMD EPYC), summing to 58 s.", "Our DFT code, r²SCAN single point, 6 runs (10 atoms): from 9 s (144 k-points, spin-polarised, light settings) to 13 s (384 k-points) on 16 vCPUs, summing to 66 s.", "Our DFT code, r²SCAN relaxation, 3 runs (10 atoms): from 8 s (72 k-points, 4 steps) to 19 s (168 k-points, 7 steps) on 16 vCPUs (AMD EPYC), summing to 42 s.", "Our DFT code, r²SCAN single point with band energies (10 atoms, 196 k-points, bands at 300 k-points): 19 s on 16 vCPUs (AMD EPYC).", "Our DFT code, r²SCAN single point with density of states (10 atoms, 105 k-points, 840-point k-mesh for the density of states): 12 s on 16 vCPUs (AMD EPYC).", "Our DFT code, r²SCAN+SOC single point with density of states (10 atoms, 105 k-points, 840-point k-mesh for the density of states): 56 s on 16 vCPUs (Intel Xeon).", "Together these used 57 vCPU-minutes."]}}